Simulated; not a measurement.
{"formula": "Sc2HfIn", "space_group": "P2_1/m", "property": "a calculation that gave no result", "of": {"calculation": "magnetocrystalline anisotropy", "settings": {"functional": "r2SCAN", "self-consistent": false}}, "method": {"name": "magnetocrystalline anisotropy, for the crystal as relaxed in r²SCAN", "program": "dft"}, "notes": ["The remaining notes are on the crystal's structure and ground state.", "r²SCAN can give a metal moments that are too large, or that the real one lacks, and can choose the wrong order."], "caution": "The crystal's structure or ground state is in some doubt; see the notes after the results.", "structure": {"cell": {"a": 5.732, "b": 5.115, "c": 6.176, "beta": 90.51}, "sites": [["Sc", "2e", 0.1379, 0.25, 0.2661], ["Sc", "2e", 0.6532, 0.25, -0.0055], ["Hf", "2e", 0.6314, 0.25, 0.4883], ["In", "2e", 0.1589, 0.25, 0.755]], "relaxed_in": "r²SCAN", "starting_structure": "a calculated one from the Alexandria database"}, "ground_state": {"method": "r²SCAN", "program": "dft", "energy_above_hull_meV_per_atom": 91, "magnetic_order": "ferromagnetic", "kind_of_order_is_decided_in_this_method": false}, "notes_on_the_results": {"notes": ["The anisotropy is not settled, since the spins' response to spin–orbit coupling could not be solved.", "The remaining notes are on the crystal's structure and ground state.", "The magnetic order is undecided, since the lowest states are too close to rank with confidence."]}, "run_times": {"this_calculation": ["r²SCAN single point with force-theorem magnetic anisotropy, stopped by an error (8 atoms, 224 k-points, spin-polarised): 79 s on 16 vCPUs (Intel Xeon)."]}}